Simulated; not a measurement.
{"formula": "La2ZnGa2", "space_group": "C2/m", "property": "plasma frequency and Fermi velocity", "method": {"name": "r²SCAN", "program": "The DFT code and BoltzTraP2 26.3.1", "known_error": "In our tests on 28 metals, its plasma frequencies missed the measured ones by 13% in the median and were mostly too high, most of all in the magnets Fe and FeSn, at 1.7 and 2.6 times the measured."}, "notes": ["BoltzTraP2 interpolated the bands from 1876 irreducible k-points. The sums over the Fermi surface are at 300 K, without spin–orbit coupling. The plasma frequency is Drude's, unscreened. All electrons are taken to have one mean free path λ, which isn't calculated. Correlations that make electrons heavier are left out.", "These are the figures of the magnetic order that is given, and can change much with that order."], "caution": "The crystal's structure or ground state is in some doubt; see the notes after the results.", "structure": {"cell": {"a": 10.943, "b": 4.631, "c": 11.13, "beta": 119.12}, "sites": [["La", "4i", 0.0234, 0, 0.3355], ["La", "4i", 0.1834, 0, 0.0943], ["Zn", "4i", 0.2705, 0, 0.6505], ["Ga", "4i", 0.3611, 0, 0.44], ["Ga", "4i", 0.4923, 0, 0.1191]], "relaxed_in": "r²SCAN", "starting_structure": "a calculated one from the Alexandria database"}, "values": {"plasma_frequency_eV": 2.19, "rms_fermi_velocity_1e5_m_per_s": 2.85, "resistivity_times_mean_free_path_1e-16_ohm_m2": 33.4, "lowest_plasma_frequency_eV": 2.07, "highest_plasma_frequency_eV": 2.3, "resistivity_times_mean_free_path_along_best_axis_1e-16_ohm_m2": 31.1, "resistivity_times_mean_free_path_along_worst_axis_1e-16_ohm_m2": 35.8, "spin_polarisation_of_current_percent": 22}, "ground_state": {"method": "r²SCAN", "program": "dft", "energy_above_hull_meV_per_atom": 14, "magnetic_order": "ferromagnetic", "kind_of_order_is_decided_in_this_method": false}, "notes_on_the_results": {"notes": ["The plasma frequency is 2.30 eV along b, 2.19 at 6° from c and 2.07 at 6° from the normal to the bc plane, with a root mean square of 2.19.", "The resistivity times λ is 31.1 × 10⁻¹⁶ Ω m² along b, 33.6 along [10−1] and 35.8 along [101], with a harmonic mean of 33.4.", "The mean plasma frequency is 1.71 eV for the majority spin and 1.37 eV for the minority spin, which add in squares. In these sums the two spins have 0.41 and 0.15 states per eV and atom, with root-mean-square velocities of 2.59 and 3.49 × 10⁵ m/s. With one relaxation time, the current's spin polarisation is 22%, in favour of the majority spin.", "The remaining notes are on the crystal's structure and ground state.", "The magnetic order is undecided, since the lowest states are too close to rank with confidence. DFT often gives a metal weak moments that the real one lacks, so this one's may not be real."]}, "run_times": {"this_property": ["r²SCAN single point with band energies, 8 runs (10 atoms, 450 k-points, spin-polarised): from 46 s (bands at 86 k-points) to 1.9 min (bands at 938 k-points) on 16 vCPUs (AMD EPYC), summing to 10 min.", "BoltzTraP2, band interpolation and Boltzmann transport, 4 runs (10 atoms): from 4 s (11 bands, 86 irreducible k-points) to 20 s (13 bands, 1,876 irreducible k-points) on 4 vCPUs (AMD EPYC), summing to 34 s.", "Together these used 2.8 vCPU-hours."]}}